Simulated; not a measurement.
{"formula": "LaSn2Te4", "space_group": "Cmcm", "property": "optical response and colour of a metal", "method": {"name": "r²SCAN+rVV10", "program": "dft", "known_error": "In our tests on 21 metals, its reflectance near 633 nm missed the measured one by 4 percentage points in the median, but by 19 to 28 in copper, TiN and AuAl₂, and in an earlier test by 38 in VN."}, "notes": ["The spectrum is that of independent particles, without local fields or spin–orbit coupling. The free electrons' damping isn't calculated, but taken as 0.1 eV. The transitions between bands are smeared by 0.1 eV, and their lifetimes, which would smooth peaks and dips, are left out.", "A reflectance is a flat surface's at normal incidence, and the colour is that of its mirror reflection in daylight. They and ε are means over polarisations. The film is free-standing and has that mean ε, and the sunlight is AM1.5G. The sphere is far smaller than the wavelength, and a value for a range is a mean over photon energy. The dip is the lowest clear local minimum from 390 to 750 nm, and its place is only rough.", "r²SCAN+rVV10 misplaces the f levels of La, so the transitions from or to them are unreliable.", "The lowest plasmon is taken as the first energy at which ε₁ rises through zero with an ε₂ under 2, or under 5 if that zero is sharp. The strongest peak of energy loss can lie far higher."], "values": {"unscreened_plasma_energy_of_free_electrons_eV": 2.71, "least_unscreened_plasma_energy_over_polarisations_eV": 2.09, "polarisation_of_plasmon_and_onset": "along c", "lowest_plasmon_eV": 0.93, "interband_onset_eV": null, "width_of_clear_window_above_plasmon_eV": 0.0, "reflectance_percent": {"450 nm": 48, "550 nm": 49, "633 nm": 49, "650 nm": 48}, "permittivity_at_633_nm": {"ε1": 18, "ε2": 19}, "dip_in_reflectance": {"wavelength_nm": 480, "reflectance_percent": 45}, "interband_ε2": {"0.5 eV": 10, "0.75 eV": 4.0, "1 eV": 2.5, "1.25 eV": 4.6, "1.5 eV": 6.7, "2 eV": 20, "3 eV": 21, "5 eV": 5.8}, "colour_CIELAB": {"L*": 75, "a*": 1, "b*": 1, "C*": 1}, "sunlight_absorbed_by_an_opaque_piece_percent": 56, "daylight_through_a_10_nm_film_percent": 22, "width_of_hyperbolic_range_eV": 0.15, "absorption_of_a_small_sphere_in_water_um2_per_um3": {"400 to 700 nm": 8.9, "700 to 1350 nm": 2.5}, "mean_interband_ε2_from_800_to_2500_nm": 4.9}, "structure": {"cell": {"a": 4.38, "b": 14.453, "c": 14.675}, "sites": [["La", "4c", 0, 0.1044, 0.25], ["Sn", "8f", 0, 0.3649, 0.0603], ["Te", "4a", 0, 0, 0], ["Te", "4c", 0, 0.4446, 0.25], ["Te", "8f", 0, 0.2777, 0.6265]], "relaxed_in": "r²SCAN+rVV10", "starting_structure": "a calculated one from the Alexandria database"}, "ground_state": {"method": "r²SCAN+rVV10", "program": "dft", "energy_above_hull_meV_per_atom": 93, "magnetic_order": "none"}, "notes_on_the_results": {"notes": ["The free electrons' plasma energy is 2.71 eV (2.1 along a, 2.1 along b and 3.6 along c). The plasmon is given for light polarised along c, where the crystal conducts best. With the transitions between bands, the lowest plasmon lies at 0.93 eV, where that polarisation's ε₁ rises through zero and ε₂, with the free electrons' part, is 3.9. With such a loss a zero counts only if its width is under a fifth of its energy, and this one's width is 0.15 eV, which depends on the assumed damping. By axis, the lowest plasmons are: none under 8 eV (a zero at 0.60 eV is too damped) along a, none under 8 eV (a zero at 0.65 eV is too damped) along b and 0.93 eV along c.", "Up to 8 eV, the mean ε₂ of the transitions between bands has local peaks of 21 at 2.1 eV and 24 at 3.2 eV. For light polarised along c, the ε₂ of the transitions between bands is already over 1 at 0.3 eV, the lowest energy that is looked at, so no onset is given. It is over 1 at the plasmon, so no clear window, in which it would stay under 1, opens there.", "Between 0.5 and 5 eV, a small sphere of it in water absorbs with its most prominent peak at 0.88 eV, where its cross-section for each volume is 8.7 μm² per μm³ and ε is −2.9 + 4.1i for the polarisation that absorbs most. By 5 eV that cross-section has risen further, to 91. The sphere's plasmon needs ε₁ near −3.5 and a small ε₂.", "From 0.70 eV to 0.85 eV the crystal is hyperbolic: ε₁ is negative for one polarisation and positive for another, and in both larger in size than ε₂. The loss matters least at 0.76 eV, where ε is 7.1 + 3.5i along a, 3.7 + 5.9i along b and −12 + 6.9i along c. Its lower end is set by the positive ε₁, and just beyond it ε is 4.3 + 4.6i along a. Its upper end is set by the negative ε₁, and just beyond it ε is −4.2 + 4.4i along c."]}, "run_times": {"this_property": ["r²SCAN+rVV10 single point with independent-particle optics (14 atoms, 180 k-points, 252 bands, k·p interpolation between the k-points): 2.0 min on 16 vCPUs (Intel Xeon)."]}}